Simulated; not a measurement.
{"material": "amorphous SiO₂/largely crystalline HfO₂ with an oxide layer of 50% Dy and 50% Pr", "family": "dipole layers between amorphous silica and largely crystalline hafnia", "design": {"dopant": "Pr", "codopant": "Dy", "share": 50}, "added_cations_1e14_per_cm2": {"Dy": 3.63, "Pr": 3.63}, "method": "Learned potentials made this structure. NEP89 quenched the two films, and PET-MAD relaxed them, and then, with every mass set to 25 u, melted the middle of the stack at 5000 K, held it at 3200 K for 4.5 ps, cooled it to 1400 K in 9 ps and then to 100 K, and relaxed it. r²SCAN in our DFT code at 500 eV (PAW, Γ point, dipole correction) then relaxed it for up to 12 steps, towards 0.12 eV/Å. Atoms tagged 0 stayed where the potentials put them, and those tagged 2 moved as one body. The undoped stacks' and crystalline oxides' values were calculated beforehand in our DFT code, with the same PAW files. A threshold shift is the vacuum step of a blank, which is the same stack with a layer of HfO₂, less this stack's. The learned potential is poor for open 4f shells, so it melted Y in place of Dy, and only the DFT relaxation tells the two apart. There Dy is trivalent, with its 4f electrons held in the core, so their levels are left out of the gap. The learned potential is poor for open 4f shells, so it melted La in place of Pr, and only the DFT relaxation tells the two apart. There Pr is trivalent, with its 4f electrons held in the core, so their levels are left out of the gap.", "check_against_measurements": "This method missed its check: for six elements, differences between mean shifts were 0.32 V off, where 0.25 was allowed and predicting no change gives 0.44. That supports a large change's direction, and not its size. The other quantities are unchecked. Measured with Dy alone, in other stacks: about −0.25 V from a 1 nm cap, of which an unknown share reached the interface (Van Elshocht et al., Journal of Vacuum Science and Technology B 27, 209, 2009). No measured shift was compared for Pr.", "limits": "There is no silicon channel, gate metal or fixed charge, and the layer was put at the interface by hand. The potentials have no explicit long-range electrostatics. PET-MAD's energies favour large dipoles more than r²SCAN's do, so it probably exaggerates differences between layers. The slab's free faces can set its gap. The melt's height is fixed by an assumed volume for each oxide, which the added thickness mostly repeats.", "note": "This is one small glass. Its step scatters from glass to glass by 0.6 to 1.2 V, depending on the layer, so only the mean of many is a prediction. A state's shares are as our DFT code divides it among the atoms, and another division would give other shares.", "caution": "Some of these results are doubtful; see the notes after them.", "zero_of_the_shifts": "The blank only adds HfO₂ to HfO₂, which should shift nothing, yet its vacuum step lies 0.26 ± 0.05 V from that of the stack with no layer, for an unknown cause. So the zero of these shifts is unsure by about that much, and those from the blank were mostly more negative than the measured ones.", "threshold_shift_of_all_cells_V": {"mean": -0.549, "standard_error": 0.068, "cells": 128, "mean_from_the_stack_with_no_layer": -0.284}, "r2SCAN": {"vacuum_step_hafnia_less_silica_eV": -0.106, "slab_gap_eV": 3.84, "highest_filled_state_shares": {"O": 0.95, "Si": 0.0, "Hf": 0.05, "Dy": 0.0, "Pr": 0.0}, "lowest_empty_state_shares": {"O": 0.49, "Si": 0.02, "Hf": 0.25, "Dy": 0.07, "Pr": 0.17}, "threshold_shift_V": -1.356, "largest_force_left_eV_per_angstrom": 0.038, "dopants": {"Dy": {"effective_coordination_number": 5.34, "oxygen_bond_angstrom": 2.231, "share_of_its_oxygens_on_Si": 0.4, "share_of_its_oxygens_on_Hf": 0.55}, "Pr": {"effective_coordination_number": 6.0, "oxygen_bond_angstrom": 2.463, "share_of_its_oxygens_on_Si": 0.57, "share_of_its_oxygens_on_Hf": 0.48}}, "Si_O_Si_bridges": 41, "oxygens_on_one_Si": 14, "O_O_bonds": 0}, "structure_from_the_learned_potentials": {"cell_angstrom": [10.5, 10.5, 29.0], "elements": "O Si O O O O O O O O O O O Si Si Si O O Si Si O O O O Si Si O Si Si O Si O Si O O O O Si O Si Si O O O Si O O O O O Si O O O O O O O Si O Si O Si O O Si Si Si Si O O O Hf O O Hf Hf O O O O O O O O O O O O Hf O O O Hf O Hf O O O O O O Hf O Hf O O Hf Hf Hf O O Hf O O O Hf Hf O O O O Hf O Hf Hf O Hf O Hf O Hf O O Hf Hf O O O Hf O O O Hf O Dy Pr O Dy O Pr O Dy O Dy O O Pr O O O O O Pr", "tags": "01100111000100001100110111110001100100111000001010010110000111100011001111121122222111212221111211212221112211212222112211212122112221122211121211111111111111111111", "positions_angstrom": [[9.02, 7.674, 5.906], [9.973, 8.029, 11.284], [2.901, 7.454, 10.843], [6.569, 7.898, 8.516], [5.704, 0.952, 7.558], [6.15, 0.24, 14.894], [9.735, 6.827, 12.289], [2.752, 1.504, 9.725], [7.184, 9.766, 5.969], [5.627, 4.313, 5.34], [6.888, 3.154, 7.225], [1.024, 2.773, 11.092], [9.786, 10.264, 5.866], [10.114, 6.482, 6.245], [3.222, 9.884, 6.187], [6.782, 3.162, 5.597], [10.389, 5.473, 15.241], [1.405, 1.602, 19.695], [4.653, 4.762, 6.606], [9.652, 3.538, 5.881], [5.781, 6.026, 10.293], [2.384, 7.019, 13.404], [3.261, 10.345, 7.739], [5.696, 2.677, 9.609], [5.771, 5.489, 11.83], [1.892, 7.856, 9.576], [1.966, 9.489, 9.641], [2.891, 2.061, 19.247], [9.175, 4.836, 8.503], [6.327, 1.685, 5.106], [5.993, 0.391, 6.034], [7.025, 10.183, 10.01], [6.015, 9.332, 14.026], [0.166, 2.249, 5.74], [3.303, 5.57, 6.182], [1.683, 5.219, 11.401], [5.41, 5.811, 7.572], [2.508, 6.942, 6.599], [5.736, 1.223, 11.804], [5.288, 2.637, 11.152], [7.725, 8.894, 9.244], [2.224, 7.022, 8.191], [3.272, 8.268, 6.106], [9.987, 6.098, 7.837], [8.67, 9.215, 6.397], [1.891, 0.118, 5.565], [8.555, 8.266, 10.471], [4.352, 3.371, 7.443], [8.263, 1.049, 12.116], [10.084, 5.055, 5.434], [0.534, 0.724, 6.269], [9.953, 4.498, 9.88], [1.067, 7.062, 5.887], [6.63, 8.374, 15.197], [6.084, 3.843, 11.906], [8.748, 9.251, 8.019], [8.274, 3.358, 5.025], [9.363, 3.619, 7.464], [5.638, 2.512, 8.031], [3.742, 2.898, 11.534], [7.034, 0.186, 11.569], [6.678, 6.079, 12.997], [0.372, 4.287, 11.184], [4.597, 10.316, 5.466], [0.81, 0.624, 7.898], [6.348, 6.304, 8.772], [2.431, 1.985, 11.244], [2.726, 6.292, 12.007], [2.168, 0.381, 8.788], [7.698, 5.417, 8.767], [6.714, 9.439, 12.576], [0.423, 7.478, 10.055], [4.21, 3.666, 16.685], [0.695, 4.796, 17.583], [6.992, 8.723, 20.269], [1.913, 0.774, 23.542], [7.553, 10.116, 16.411], [8.528, 3.882, 18.061], [3.662, 7.173, 23.974], [3.662, 9.98, 23.915], [7.161, 9.982, 23.922], [7.164, 1.923, 23.973], [3.663, 4.73, 23.92], [4.436, 8.988, 13.908], [7.147, 3.407, 20.269], [0.094, 4.054, 20.25], [8.903, 4.777, 21.966], [8.516, 3.448, 14.476], [8.912, 7.498, 22.159], [8.912, 0.776, 23.545], [5.411, 10.025, 21.961], [3.225, 7.723, 16.633], [3.022, 5.159, 15.958], [0.349, 10.279, 16.042], [0.059, 8.881, 20.261], [1.913, 6.024, 23.547], [8.748, 1.214, 19.4], [5.356, 8.652, 18.042], [8.902, 10.025, 21.96], [8.34, 8.734, 17.683], [7.161, 4.732, 23.928], [5.412, 4.776, 21.965], [5.414, 0.775, 23.546], [5.582, 4.466, 15.427], [7.036, 7.508, 18.778], [3.548, 5.599, 19.696], [3.662, 1.921, 23.972], [0.164, 3.361, 22.446], [1.344, 6.266, 16.344], [10.301, 8.107, 18.431], [1.91, 4.772, 21.964], [6.363, 0.492, 17.927], [3.665, 8.61, 22.444], [1.914, 2.246, 22.155], [5.413, 7.498, 22.161], [1.91, 10.021, 21.959], [3.749, 7.371, 18.596], [7.367, 2.216, 18.385], [0.16, 9.98, 23.912], [0.164, 7.173, 23.972], [0.393, 8.093, 16.485], [6.999, 5.932, 20.118], [0.163, 8.61, 22.442], [8.03, 1.704, 16.511], [7.163, 3.366, 22.449], [10.379, 0.388, 19.978], [7.164, 7.174, 23.975], [3.664, 3.361, 22.446], [3.702, 3.007, 20.329], [5.414, 4.707, 19.776], [0.164, 1.921, 23.971], [8.911, 6.027, 23.55], [5.415, 2.248, 22.16], [1.559, 6.852, 18.602], [8.729, 4.816, 19.839], [5.414, 6.026, 23.55], [8.913, 2.249, 22.158], [0.162, 4.731, 23.918], [9.066, 6.596, 18.893], [1.696, 4.805, 19.331], [5.438, 6.162, 18.208], [1.913, 7.495, 22.157], [0.222, 10.207, 18.066], [7.162, 8.615, 22.446], [3.687, 0.816, 18.605], [5.28, 10.105, 19.747], [10.133, 1.702, 13.154], [5.559, 3.374, 18.2], [9.808, 3.482, 16.301], [9.967, 4.05, 12.475], [6.482, 2.595, 14.406], [4.284, 2.015, 15.718], [2.232, 9.265, 12.971], [2.148, 0.9, 12.367], [8.868, 5.554, 13.648], [9.123, 10.104, 15.163], [4.208, 5.655, 12.332], [4.008, 10.273, 16.346], [0.378, 1.732, 15.49], [3.746, 8.585, 20.176], [2.01, 9.965, 15.022], [0.196, 9.264, 12.061], [2.655, 3.284, 18.138], [4.651, 6.593, 14.898]]}, "structure_after_r2SCAN": {"cell_angstrom": [10.5, 10.5, 29.0], "elements": "O Si O O O O O O O O O O O Si Si Si O O Si Si O O O O Si Si O Si Si O Si O Si O O O O Si O Si Si O O O Si O O O O O Si O O O O O O O Si O Si O Si O O Si Si Si Si O O O Hf O O Hf Hf O O O O O O O O O O O O Hf O O O Hf O Hf O O O O O O Hf O Hf O O Hf Hf Hf O O Hf O O O Hf Hf O O O O Hf O Hf Hf O Hf O Hf O Hf O O Hf Hf O O O Hf O O O Hf O Dy Pr O Dy O Pr O Dy O Dy O O Pr O O O O O Pr", "tags": "01100111000100001100110111110001100100111000001010010110000111100011001111121122222111212221111211212221112211212222112211212122112221122211121211111111111111111111", "positions_angstrom": [[9.02, 7.674, 5.906], [9.846, 7.946, 11.214], [2.758, 7.458, 10.85], [6.569, 7.898, 8.516], [5.704, 0.952, 7.558], [5.788, 0.083, 14.634], [9.648, 6.647, 12.096], [2.781, 1.501, 9.702], [7.184, 9.766, 5.969], [5.627, 4.313, 5.34], [6.888, 3.154, 7.225], [0.949, 2.693, 10.983], [9.786, 10.264, 5.866], [10.114, 6.482, 6.245], [3.222, 9.884, 6.187], [6.782, 3.162, 5.597], [9.89, 5.351, 15.099], [0.808, 1.446, 19.299], [4.653, 4.762, 6.606], [9.652, 3.538, 5.881], [5.691, 6.006, 10.244], [2.13, 6.895, 13.341], [3.261, 10.345, 7.739], [5.662, 2.698, 9.602], [5.62, 5.501, 11.788], [1.815, 7.869, 9.549], [1.944, 9.5, 9.644], [2.297, 1.874, 18.851], [9.175, 4.836, 8.503], [6.327, 1.685, 5.106], [5.993, 0.391, 6.034], [6.918, 10.203, 9.902], [5.704, 9.154, 13.808], [0.166, 2.249, 5.74], [3.303, 5.57, 6.182], [1.631, 5.148, 11.248], [5.41, 5.811, 7.572], [2.508, 6.942, 6.599], [5.58, 1.21, 11.745], [5.179, 2.648, 11.12], [7.676, 8.918, 9.212], [2.224, 7.022, 8.191], [3.272, 8.268, 6.106], [9.987, 6.098, 7.837], [8.67, 9.215, 6.397], [1.891, 0.118, 5.565], [8.429, 8.258, 10.456], [4.352, 3.371, 7.443], [8.078, 0.925, 12.056], [10.084, 5.055, 5.434], [0.534, 0.724, 6.269], [9.881, 4.449, 9.877], [1.067, 7.062, 5.887], [6.278, 8.242, 15.034], [5.965, 3.856, 11.882], [8.748, 9.251, 8.019], [8.274, 3.358, 5.025], [9.363, 3.619, 7.464], [5.638, 2.512, 8.031], [3.638, 2.911, 11.527], [6.844, 0.122, 11.482], [6.505, 6.152, 12.921], [0.327, 4.209, 11.143], [4.597, 10.316, 5.466], [0.81, 0.624, 7.898], [6.348, 6.304, 8.772], [2.364, 1.949, 11.212], [2.571, 6.242, 11.951], [2.168, 0.381, 8.788], [7.698, 5.417, 8.767], [6.416, 9.321, 12.368], [0.314, 7.53, 9.942], [3.689, 3.462, 16.312], [0.217, 4.618, 17.355], [6.37, 8.54, 19.947], [1.256, 0.59, 23.208], [7.173, 9.986, 16.149], [7.946, 3.728, 17.755], [3.005, 6.989, 23.64], [3.005, 9.796, 23.581], [6.504, 9.798, 23.588], [6.507, 1.74, 23.639], [3.006, 4.547, 23.586], [4.139, 8.783, 13.695], [6.534, 3.227, 19.942], [-0.519, 3.858, 19.936], [8.246, 4.594, 21.632], [8.262, 3.27, 14.168], [8.254, 7.315, 21.824], [8.255, 0.593, 23.211], [4.754, 9.842, 21.627], [2.697, 7.524, 16.367], [2.525, 4.972, 15.621], [-0.03, 10.065, 15.804], [-0.577, 8.702, 19.952], [1.256, 5.841, 23.213], [8.186, 1.042, 19.069], [4.768, 8.49, 17.749], [8.244, 9.842, 21.626], [7.808, 8.552, 17.425], [6.503, 4.549, 23.594], [4.754, 4.593, 21.631], [4.757, 0.592, 23.212], [5.147, 4.291, 15.17], [6.459, 7.338, 18.457], [2.987, 5.455, 19.433], [3.005, 1.737, 23.638], [-0.494, 3.178, 22.112], [0.903, 6.104, 16.127], [9.741, 7.911, 18.139], [1.253, 4.589, 21.63], [5.836, 0.318, 17.592], [3.007, 8.427, 22.11], [1.256, 2.063, 21.821], [4.756, 7.314, 21.827], [1.253, 9.838, 21.625], [3.16, 7.209, 18.337], [6.791, 2.071, 18.092], [-0.497, 9.797, 23.578], [-0.494, 6.989, 23.638], [-0.075, 7.943, 16.215], [6.389, 5.761, 19.778], [-0.494, 8.426, 22.108], [7.506, 1.618, 16.204], [6.506, 3.183, 22.115], [9.807, 0.208, 19.674], [6.507, 6.991, 23.641], [3.006, 3.178, 22.112], [2.999, 2.872, 19.974], [4.823, 4.538, 19.436], [-0.493, 1.738, 23.637], [8.254, 5.843, 23.216], [4.758, 2.065, 21.826], [1.012, 6.675, 18.339], [8.144, 4.658, 19.524], [4.757, 5.842, 23.216], [8.256, 2.066, 21.824], [-0.496, 4.547, 23.584], [8.49, 6.415, 18.594], [1.173, 4.557, 19.107], [4.842, 5.989, 17.84], [1.256, 7.312, 21.823], [-0.351, 10.023, 17.787], [6.505, 8.432, 22.112], [3.117, 0.623, 18.256], [4.706, 9.946, 19.44], [9.942, 1.648, 13.045], [4.966, 3.18, 17.89], [9.353, 3.312, 16.1], [9.978, 3.958, 12.456], [6.17, 2.426, 14.256], [3.87, 1.822, 15.365], [2.039, 9.179, 12.823], [2.064, 0.835, 12.293], [8.606, 5.397, 13.419], [8.744, 9.979, 14.927], [4.059, 5.64, 12.272], [3.69, 10.113, 16.084], [-0.023, 1.567, 15.338], [3.135, 8.465, 19.865], [1.682, 9.848, 14.833], [0.006, 9.179, 12.028], [2.123, 3.081, 17.738], [4.256, 6.463, 14.834]]}, "notes_on_the_results": {"known_limit": "Where our DFT code holds a lanthanide's 4f shell in the core, it uses pslibrary's PAW files with an added f projector. That projector was set by agreement with VASP, so a repeat in VASP isn't wholly independent. "}, "run_times": ["melt and quench of 2 cells with the learned potential PET-MAD, 64 runs (164 atoms): 3,172 to 6,674 s each on 4 vCPUs (AMD EPYC, Intel Xeon).", "r²SCAN relaxation in our DFT code, 128 runs (164 atoms): 151 to 1,107 s each on 16 vCPUs (AMD EPYC, Intel Xeon).", "HSE06 single point in our DFT code, 4 runs (164 atoms): 592 to 872 s each on 16 vCPUs (AMD EPYC, Intel Xeon)."]}